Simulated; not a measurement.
{"formula": "NiPdCu", "space_group": "I4mm", "property": "magnetocrystalline anisotropy and orbital moments", "method": {"name": "r²SCAN with spin–orbit coupling, by second variation with a local stand-in for r²SCAN's exchange–correlation kernel in the spins' response", "program": "dft", "known_error": "On 20 ferromagnetic metals in our tests, given their measured structures and orders, it had the measured easy direction for 15 and the anisotropy constant within a factor of two for 10, but another order can reverse its sign."}, "notes": ["Orbital moments are means over a site's atoms, within atomic spheres, in second variation, and positive where parallel to the atom's spin.", "The anisotropy field is 2K/M, the magnetic hardness is √(K/μ₀M²), and the bound on the energy product is for a coercivity as large as that field.", "The finest k-mesh has 8,748 points, with 91 empty bands and a smearing of 0.1 eV.", "The anisotropy is for 0 K, and includes the dipolar energy. We haven't tested the orbital moments against measurements.", "The remaining notes are on the crystal's structure and ground state.", "r²SCAN can give a metal moments that are too large, or that the real one lacks, and can choose the wrong order."], "caution": "Some of these results are doubtful; see the notes after them.", "structure": {"cell": {"a": 2.685, "c": 10.353}, "sites": [["Ni", "2a", 0, 0, 0], ["Pd", "2a", 0, 0, 0.3292], ["Cu", "2a", 0, 0, 0.6532]], "relaxed_in": "r²SCAN", "starting_structure": "a calculated one from the Alexandria database"}, "values": {"anisotropy_constant_MJ_per_m3": 0.64, "anisotropy_energy_meV_per_magnetic_atom": 0.15, "easy_axis": "[0 2 −3]", "direction_is_clear_of_the_k_point_error": true, "anisotropy_field_T": 5.5, "magnetic_hardness_parameter": 3.07, "bound_on_the_energy_product_kJ_per_m3": 17, "spin_magnetisation_T": 0.29, "orbital_moments_μB": {"spins along [0 2 −3]": {"Ni": 0.068, "Pd": 0.018}, "spins along [0 1 0.04]": {"Ni": 0.069, "Pd": 0.015}}}, "ground_state": {"method": "r²SCAN", "program": "dft", "energy_above_hull_meV_per_atom": 110, "magnetic_order": "ferromagnetic", "kind_of_order_is_decided_in_this_method": false}, "notes_on_the_results": {"notes": ["Spin–orbit coupling is added to the collinear state by second variation. In r²SCAN the spin moments within atomic spheres are Ni 0.81; Pd 0.20 and 0.14; Cu 0.06 and 0.02 μB.", "The easiest direction is [0 2 −3]. Spins along [0 1 0.04] cost 0.149 meV per magnetic atom more, and along a, the hardest, 0.149. The barrier between the first two is K = 0.64 MJ/m³, to within about 0.04 from the k-points and their smearing. The order has less symmetry than the crystal, and these directions are for one of its domains.", "In meV per magnetic atom, the energy along [0 1 0.04] less that along [0 2 −3] is made of +0.155 from spin–orbit coupling in second variation and −0.006 from the dipolar fields of every atom's moment (without a sample's shape). Half the change in each element's spin–orbit energy is Ni +0.070, Pd +0.075, Cu +0.007. That splits what two elements cause together equally between them, and would add up to the first part if second order were exact.", "The DFT code's own check of how the spins respond is poor here, so second variation may be far off a self-consistent result.", "The remaining notes are on the crystal's structure and ground state.", "The magnetic order is undecided, since the lowest states are too close to rank with confidence.", "A distortion to a lower symmetry shifts atoms by up to 0.02 Å, which is averaged out in the structure that is given."]}, "run_times": {"this_property": ["r²SCAN single point with force-theorem magnetic anisotropy, 2 runs (12 atoms, 324 k-points, spin-polarised): 12 min and 33 min (2,592-point k-mesh for the non-self-consistent bands) on 16 vCPUs (Intel Xeon).", "r²SCAN single point with force-theorem magnetic anisotropy (12 atoms, 324 k-points, 8,748-point k-mesh for the non-self-consistent bands, spin-polarised): 30 min on 32 vCPUs (Intel Xeon).", "pymatgen, Ewald sums of magnetic dipoles: 1 s on 4 vCPUs (Intel Xeon).", "Together these used 28 vCPU-hours."]}}